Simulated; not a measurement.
{"formula": "Ba3In2P4", "space_group": "Pnnm", "property": "relaxed structure and formation energy", "method": {"name": "r²SCAN+rVV10", "program": "dft"}, "notes": ["A learned potential took the relaxation's first steps, and DFT finished it. No distortion of lower symmetry was looked for, except any that an order of spins or orbitals brings, so the crystal may be unstable against one.", "The hull is built from a list of measured and predicted phases of these elements, in the same method. Most of those were relaxed by a learned potential and then loosely by DFT, which in a few left the potential's cell as it was.", "A label such as Ba1 counts that element's sites, in the structure's order.", "The formation energy is relative to bcc Ba, fcc In and black P (measured enthalpies usually start from red P or else from white P, which lies higher)."], "caution": "Some of these results are doubtful; see the notes after them.", "values": {"formation_energy_eV_per_atom": -1.016, "energy_above_hull_meV_per_atom": 11, "cohesive_energy_eV_per_atom": 3.92, "band_gap_eV": 0.79, "gap_is_direct": true, "least_direct_gap_eV": 0.79, "density_g_per_cm3": 4.68, "volume_Å3_per_atom": 30.2, "magnetic_order": "none", "dimensions_of_bonding": 3, "is_polar": false, "nearest_neighbours_Å": {"In–P": 2.59, "Ba–P": 3.18}, "neighbours": {"Ba1": "6 P (4 at 3.20 and 2 at 3.30 Å) [BaP₆ octahedron, angles 85 to 95°]", "Ba2": "5 P (2 at 3.18, 2 at 3.22 and 1 at 3.26 Å) [distorted BaP₅ square pyramid]", "In": "4 P (2 at 2.59 and 2 at 2.68 Å) [InP₄ tetrahedron, angles 100 to 113°]", "P1": "2 In at 2.59 Å (80° apart) and 4 Ba (2 at 3.18 and 2 at 3.20 Å)", "P2": "2 In at 2.68 Å (110° apart) and 4 Ba (2 at 3.22, 1 at 3.26 and 1 at 3.30 Å)"}, "shortest_distances_of_other_pairs_Å": {"In–In": 3.33, "Ba–In": 3.78}, "lowest_mixture_of_other_formulas": [{"formula": "BaIn2P2", "space_group": "P2_1/m", "share_of_atoms": 0.417, "formation_energy_eV_per_atom": -0.771, "structure_is_from": "the Materials Project"}, {"formula": "Ba3InP3", "space_group": "Pnma", "share_of_atoms": 0.389, "formation_energy_eV_per_atom": -1.162, "structure_is_by_analogy": true}, {"formula": "Ba3P4", "space_group": "Fdd2", "share_of_atoms": 0.194, "formation_energy_eV_per_atom": -1.186, "structure_is_from": "the Materials Project"}], "energy_above_that_mixture_meV_per_atom": -13}, "structure": {"cell": {"a": 7.395, "b": 16.759, "c": 4.386}, "sites": [["Ba", "2a", 0, 0, 0], ["Ba", "4g", 0.3101, 0.2028, 0], ["In", "4g", 0.1268, 0.4179, 0], ["P", "4g", 0.2221, 0.5664, 0], ["P", "4g", 0.2604, 0.8399, 0]], "relaxed_in": "r²SCAN+rVV10", "before_relaxation": {"source": "a guess, made by putting other elements into another crystal's structure, and relaxing or resizing it with learned potentials", "space_group": "Pnnm", "cell": {"a": 7.496, "b": 16.724, "c": 4.394}, "sites": [["Ba", "2a", 0, 0, 0], ["Ba", "4g", 0.317, 0.2048, 0], ["In", "4g", 0.1248, 0.4186, 0], ["P", "4g", 0.221, 0.5672, 0], ["P", "4g", 0.2625, 0.8412, 0]]}}, "notes_on_the_results": {"notes": ["Through its 6 P, Ba1 shares edges with 4 Ba and 4 In, and corners with 10 Ba (Ba–P–Ba 119 to 140°) and 4 In. Through its 5 P, Ba2 shares edges with 3 Ba and 3 In, and corners with 9 Ba (Ba–P–Ba 90 to 140°) and 4 In. Through its 4 P, In shares edges with 5 Ba and 1 In, and corners with 6 Ba and 2 In (In–P–In 110°).", "The crystal lies 11 meV per atom above another structure of this formula, one from the Materials Project in space group C2/c. That structure has a formation energy of −1.027 eV per atom and 29.9 Å³ per atom, and is listed with 18 atoms in its primitive cell. On its own mesh of k-points, that structure's gap is 1.5 eV in r²SCAN+rVV10. The Materials Project or the COD lists a sample in that space group.", "The relaxed crystal is itself among the listed phases, one built by analogy with a form of Sr₃In₂P₄.", "No moments survive from a start with parallel spins.", "The band gap is direct, at Γ.", "At its size, the gap in r²SCAN+rVV10 is typically 20 to 40% too narrow, by our tests, and can be under half the real one."], "on_the_method": {"known_error": "On compounds with a large volume per atom in our tests, it missed measured formation enthalpies by 0.06 eV per atom and volumes by 1.7% on average. Its competing phases and elements may have used any of our builds. Put on one zero, their energies agreed within 0.13 meV per atom in nine of ten, but about one magnetic run in fifty ended in another state."}}, "run_times": {"relaxation_and_ground_state": ["The learned potential PET-MAD, first guess at the structure, which DFT may not use (18 atoms): 10 s on 4 vCPUs (AMD EPYC).", "r²SCAN+rVV10 single point (18 atoms, 16 k-points, spin-polarised): 27 s on 4 vCPUs (AMD EPYC).", "r²SCAN+rVV10 single point (18 atoms, 80 k-points): 13 s on 16 vCPUs (Intel Xeon).", "r²SCAN+rVV10 relaxation (18 atoms, 32 k-points, 5 steps): 13 s on 16 vCPUs (AMD EPYC).", "r²SCAN+rVV10 single point with band energies, 2 runs (18 atoms, 48 k-points): 8 s (bands at 15 k-points) and 19 s (bands at 76 k-points) on 16 vCPUs (AMD EPYC).", "Together these used 17 vCPU-minutes."]}}